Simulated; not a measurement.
{"formula": "KH4F5", "space_group": "I4_1/a", "property": "electronic permittivity and Born charges", "method": {"name": "HSE06 perturbation theory, with the ions held, on the structure from r²SCAN", "program": "dft", "known_error": "In our tests of HSE06 on 19 crystals without moments, the electronic permittivity was typically 2% from the measured one, and at worst 35% too low, but no tested crystal was molecular or hydrogen-bonded."}, "notes": ["The indices and the reflectance, at normal incidence, hold well below the gap and above the vibrations, and the polarisability is by Clausius and Mossotti's relation. A single permittivity is a mean over directions, and the single index and the reflectance follow from the mean electronic permittivity. The principal indices are listed lowest first, and the birefringence is their spread.", "Tensors have x along a and y in the plane of a and b, and a Born tensor is that of the atom at its site's listed position, with a row for each direction of the field. An element's sites are numbered in the structure's order.", "The structure's stability wasn't tested in HSE06.", "The remaining notes are on the crystal's structure and ground state.", "The gap of a halide in r²SCAN is typically 25 to 35% too narrow, by our tests."], "caution": "The crystal's structure or ground state is in some doubt; see the notes after the results.", "structure": {"origin_choice": 2, "cell": {"a": 6.215, "c": 12.791}, "sites": [["K", "4a", 0, 0.25, 0.125], ["H", "16f", 0.1218, 0.0961, 0.6885], ["F", "4b", 0, 0.25, 0.625], ["F", "16f", 0.2045, 0.4927, 0.2714]], "relaxed_in": "r²SCAN", "starting_structure": "a measured one from the Crystallography Open Database"}, "values": {"electronic_permittivity": 1.65, "refractive_index": 1.28, "principal_refractive_indices": [1.28, 1.285, 1.285], "birefringence": 0.005, "reflectance_below_the_gap": 0.015, "electronic_polarisability_Å3_per_formula_unit": 5.23, "electronic_permittivity_tensor": [[1.65, 0, 0], [0, 1.65, 0], [0, 0, 1.64]], "born_charges_e": [{"site": "K", "mean": 1.15, "tensor": [[1.14, -0.02, 0], [0.02, 1.14, 0], [0, 0, 1.15]]}, {"site": "H", "mean": 0.75, "tensor": [[0.68, -0.37, 0.31], [-0.39, 0.86, -0.39], [0.31, -0.39, 0.71]]}, {"site": "F1", "mean": -1.16, "tensor": [[-1.19, -0.01, 0], [0.01, -1.19, 0], [0, 0, -1.1]]}, {"site": "F2", "mean": -0.75, "tensor": [[-0.71, 0.2, 0.11], [0.21, -0.8, -0.2], [0.12, -0.21, -0.72]]}]}, "ground_state": {"method": "r²SCAN", "program": "dft", "energy_above_hull_meV_per_atom": 0, "magnetic_order": "none"}, "notes_on_the_results": {"notes": ["The remaining notes are on the crystal's structure and ground state.", "Its volume ends 8% smaller than in the measured structure from which it began, which is beyond the usual error."]}, "run_times": {"this_property": ["HSE06 single point (20 atoms, 16 k-points): 5 s on 16 vCPUs (AMD EPYC).", "HSE06 DFPT permittivity and Born charges with their ground state (20 atoms, 16 k-points, further k-points of its own for the field's response): 24 s on 16 vCPUs (AMD EPYC).", "Together these used 7.7 vCPU-minutes."]}}